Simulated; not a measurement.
{"subject": "A substitution in water: the Si–O bond of C[Si](C)(C)[O:2][Si:1](C)(C)C, attacked in water by water, with 3 further water molecules", "context": "The etchant is met in rinses and every aqueous bath. Clusters and etchants are crossed systematically, so this needn't be a workable etch, and one step's rate isn't a film's etch rate.", "cluster_smiles": "C[Si](C)(C)[O:2][Si:1](C)(C)C", "etchant_smiles": "[OH2:3]", "numbered_atoms": "1 is the centre, 2 leaves it, and 3 or an atom like it attacks. Protons on N, O, S and halogens are free to move, so the names are of the starting forms.", "total_charge": 0, "method": {"search": "A learned potential (OrbMol-v2), with a correction for the solvent that we fitted to DFT, searched at random for the complexes, intermediates and saddles, with protons passing directly or by way of the other molecules. It kept only paths on which the named etchant breaks the named bond, though a water may bind the centre too, and which leave the cluster's other bonds whole. So an attack by another of the molecules, on another bond or on a capping group may be faster. Most of that search ran on a quicker network that we taught to copy the potential, which then refined the lowest. All structures are closed shells, so no path by way of radicals, or of the solid's own electrons and holes, was searched.", "structures_and_vibrations": "B3LYP-D4 in PySCF, in a C-PCM continuum of water with SMD's radii (but at least 2 Å for metals), then converged the lowest candidates, followed each saddle downhill to both its ends by relaxations in short steps, and gave the vibrations, by differences of its forces. Its basis is def2-SVP on H to F, and def2-TZVP on heavier atoms without the main groups' f functions, with diffuse functions on N, chalcogens and halogens. Every structure, vibration and energy here is from DFT or beyond. ", "energies": "Final energies are single points by PySCF, in the def2-TZVPD basis with density fitting, in SMD's continuum of water at 25 °C, with SMD18's radii for Br and I and at least 2 Å for each metal. Elements past Kr have def2's scalar-relativistic core potentials, and there is no other relativity, no spin–orbit coupling and no counterpoise correction. The second continuum is C-PCM, with 1.2 times the van der Waals radii (1.32 Å for H, and at least 2.4 Å for metals) and no surface tensions. The values in a vacuum are on the same structures. There most ions with two or more negative charges don't bind their last electrons, which only the basis holds in. CCSD(T) is a composite estimate of its basis limit in a vacuum, with ωB97M-V's solvation energy added: Hartree–Fock in quadruple zeta, MP2's correlation extrapolated from triple and quadruple zeta (both by PySCF), and Psi4's DLPNO-CCSD(T) less its local MP2 in triple zeta, with its normal cut-offs, but for a tight one on pairs and looser ones on triples. The bases are jun-cc-pV(n+d)Z for H, B to F and Al to Cl, cc-pwCVnZ for the d block, and aug-cc-pwCVnZ less its highest diffuse shell for the heavier p block, with core potentials from Cu on. The d block's outer cores and the heavier p block's d shells are correlated, and other cores are frozen. On 14 small reactions of ours, the local approximation was 0.014 eV (0.6% of their mean size) from canonical CCSD(T) on average, and at most 0.04 eV (3%), and bound every complex a little too weakly.", "charges_and_bond_orders": "Charges, Wiberg's bond orders (both in intrinsic atomic orbitals) and frontier levels are ωB97M-V's in SMD. Atoms are numbered by their lines in that point's own structure, and angles are in degrees.", "free_energies": "A free energy adds to each method's energy the zero-point and thermal terms of a rigid rotor and harmonic oscillator, with Grimme's free-rotor entropy for soft modes, at 1 mol/L. Each state is the lowest arrangement that was found for it, with no symmetry number or entropy of conformers, so values are for one bond. Changes of conformer and of hydrogen bonds, the moves of protons away from an intermediate's centre or within the reactants' and products' complexes, and a metal's uptake of water are all taken to be fast.", "barriers_and_rates": "The barrier is the largest rise in free energy along the path, from the separate reactants, their complex, or any intermediate that is reached before that rise's top. B3LYP-D4, with estimated thermal terms, judges which minima off the path are so reached. But where such a minimum seemed deep enough to raise the barrier, and its way in lay within about 30 kJ/mol of that top, ωB97M-V at 25 °C settles it for all methods. Every method's barrier is along the path that is lowest by ωB97M-V, which needn't be its own lowest. Rates are Eyring's, with no tunnelling or recrossing. The continuum is that of pure water at 25 °C at every temperature, which is a rough stand-in for a hot or concentrated bath, and its own entropy is counted in the energy. Bringing molecules together costs a gas's entropy here, so a barrier from the separate reactants probably grows too fast with temperature, by roughly 15 kJ/mol in 100 K, and these rates give no reliable activation energy."}, "known_errors": "These calculations missed their check against measurements, in every method. On 31 measured rates of molecules in water, ωB97M-V's barriers are 13 kJ/mol (17%) off on average, which is over a hundredfold in rate. It orders 49 of 53 clearly different pairs of molecules' rates rightly, but its differences are about as far off as the measured ones are large. Against 19 etch rates of Si, Ge and their compounds, each taken as one site's barrier, it's 27 kJ/mol (30%) off, and orders only 16 of 21 clear pairs rightly, so it doesn't predict selectivities. Its 22 activation energies are 30 kJ/mol (51%) too low on average. No molecule tested an oxidation, fluoride's attack on Si, or any bond of Si or Ge but Si–O, and nothing tested HfO₂, ZrO₂, a low-k film or any III–V compound but AlN. For Si–O bonds, ωB97M-V's barriers are 13 kJ/mol (19%) too high on average for four methylsiloxanes with H₃O⁺ and OH⁻, but 30 (30%) too low against six etch rates of silica. In our own tests, three new searches in place of the one, with an earlier and less thorough way of following them up, moved 102 barriers by 4 kJ/mol (6%) on average, 13 of them by over 10, and by at most 26. Converging and vibrating the structures again in a triple-zeta basis on every atom moved 21 smaller cases' barriers by 1.2 kJ/mol (1.4%) on average, and by at most 4. The forces leave out the grid's response. Adding it, on a finer grid, moved 34 structures' free energies by 0.3 kJ/mol on average (0.4% of a typical barrier), and by at most 3.", "separate_reactants": {"about": "The zero of every level is the cluster alone at 1 mol/L, and the etchant together with its waters at 13.8 mol/L, which is pure water's 55.3 shared among such clusters, each in the continuum.", "cluster": {"centre": "Si6", "centre's_charge": 1.59, "centre's_neighbours": [{"atoms": "Si6–O5", "group": "O(Si), which leaves", "length_ang": 1.661, "bond_order": 0.73, "charge": -0.99, "hydrogen_bonds_accepted": 0}, {"atoms": "Si6–C7", "group": "CH₃", "length_ang": 1.869, "bond_order": 0.81, "charge": -0.92, "angle_from_the_leaving_atom": 109}, {"atoms": "Si6–C8", "group": "CH₃", "length_ang": 1.868, "bond_order": 0.82, "charge": -0.91, "angle_from_the_leaving_atom": 109}, {"atoms": "Si6–C9", "group": "CH₃", "length_ang": 1.865, "bond_order": 0.83, "charge": -0.91, "angle_from_the_leaving_atom": 107}], "highest_filled_eV": -9.89, "lowest_empty_eV": 1.028}, "etchant_with_its_waters": {"molecules": "4 H₂O", "highest_filled_eV": -11.552}}, "mechanism": "direct: no adduct of the new group was found to lie on the path", "lowest_path_found": [{"point": "the reactants' complex", "molecules": "Si₂C₆H₁₈O + 4 H₂O", "free_energy_at_25_C_kJ_per_mol": {"ωB97M-V": 21.0, "PBE0-D3(BJ)": 19.2, "r²SCAN-D4": 19.0, "LC-ωPBE-D3(BJ)": 20.5, "ωB97M-V in C-PCM": 28.4}, "energy_without_thermal_terms_by_ωB97M-V_kJ_per_mol": -30.1, "centre": "Si6", "centre's_charge": 1.57, "centre's_neighbours": [{"atoms": "Si6–O5", "group": "O(Si), which leaves", "length_ang": 1.675, "bond_order": 0.71, "charge": -0.98, "hydrogen_bonds_accepted": 1}, {"atoms": "Si6–C7", "group": "CH₃", "length_ang": 1.867, "bond_order": 0.83, "charge": -0.91, "angle_from_the_leaving_atom": 110}, {"atoms": "Si6–C8", "group": "CH₃", "length_ang": 1.866, "bond_order": 0.82, "charge": -0.91, "angle_from_the_leaving_atom": 108}, {"atoms": "Si6–C9", "group": "CH₃", "length_ang": 1.864, "bond_order": 0.84, "charge": -0.9, "angle_from_the_leaving_atom": 107}]}, {"point": "saddle 1", "what": "Between the two ends of its descents, Si6–O13 forms, Si6–O5 breaks, H34 moves from O11 to O5, H35 moves from O10 to O12, H37 moves from O12 to O11 and H39 moves from O13 to O10.", "unstable_mode_per_cm": "254i", "that_mode_mostly_changes": ["O11–H37", "O12–H37"], "free_energy_at_25_C_kJ_per_mol": {"ωB97M-V": 162.8, "PBE0-D3(BJ)": 160.6, "r²SCAN-D4": 150.0, "LC-ωPBE-D3(BJ)": 164.0, "ωB97M-V in C-PCM": 175.7}, "energy_without_thermal_terms_by_ωB97M-V_kJ_per_mol": 109.6, "centre": "Si6", "centre's_charge": 1.5, "centre's_neighbours": [{"atoms": "Si6–O5", "group": "O(Si), which leaves", "length_ang": 1.91, "bond_order": 0.42, "charge": -0.98, "hydrogen_bonds_accepted": 1}, {"atoms": "Si6–C7", "group": "CH₃", "length_ang": 1.904, "bond_order": 0.81, "charge": -0.87, "angle_from_the_leaving_atom": 88}, {"atoms": "Si6–C8", "group": "CH₃", "length_ang": 1.888, "bond_order": 0.82, "charge": -0.87, "angle_from_the_leaving_atom": 97}, {"atoms": "Si6–C9", "group": "CH₃", "length_ang": 1.903, "bond_order": 0.81, "charge": -0.86, "angle_from_the_leaving_atom": 87}, {"atoms": "Si6–O13", "group": "OH", "length_ang": 1.915, "bond_order": 0.44, "charge": -0.92, "hydrogen_bonds_accepted": 1, "angle_from_the_leaving_atom": 169}], "other_changing_bonds": [{"atoms": "O5–H34", "length_ang": 1.515, "bond_order": 0.19}, {"atoms": "O10–H35", "length_ang": 1.497, "bond_order": 0.21}, {"atoms": "O10–H39", "length_ang": 1.025, "bond_order": 0.67}, {"atoms": "O11–H34", "length_ang": 1.038, "bond_order": 0.65}, {"atoms": "O11–H37", "length_ang": 1.321, "bond_order": 0.33}, {"atoms": "O12–H35", "length_ang": 1.044, "bond_order": 0.62}, {"atoms": "O12–H37", "length_ang": 1.124, "bond_order": 0.51}]}, {"point": "the products' complex", "molecules": "2 SiC₃H₁₀O + 3 H₂O", "free_energy_at_25_C_kJ_per_mol": {"ωB97M-V": 30.0, "PBE0-D3(BJ)": 24.9, "r²SCAN-D4": 25.1, "LC-ωPBE-D3(BJ)": 29.8, "ωB97M-V in C-PCM": 31.6}, "energy_without_thermal_terms_by_ωB97M-V_kJ_per_mol": -16.0, "centre": "Si6", "centre's_charge": 1.59, "centre's_neighbours": [{"atoms": "Si6–O5", "group": "OH(Si), which leaves", "length_ang": 3.853, "bond_order": 0, "charge": -0.89, "hydrogen_bonds_accepted": 1}, {"atoms": "Si6–C7", "group": "CH₃", "length_ang": 1.863, "bond_order": 0.84, "charge": -0.9}, {"atoms": "Si6–C8", "group": "CH₃", "length_ang": 1.867, "bond_order": 0.82, "charge": -0.91}, {"atoms": "Si6–C9", "group": "CH₃", "length_ang": 1.867, "bond_order": 0.82, "charge": -0.91}, {"atoms": "Si6–O11", "group": "OH", "length_ang": 1.68, "bond_order": 0.72, "charge": -0.89, "hydrogen_bonds_accepted": 1}]}], "barrier": {"at_25_C_kJ_per_mol": {"ωB97M-V": 162.8, "PBE0-D3(BJ)": 160.6, "r²SCAN-D4": 150.0, "LC-ωPBE-D3(BJ)": 164.0, "ωB97M-V in C-PCM": 175.7}, "range_over_the_methods_kJ_per_mol": 25.7, "that_range_as_percent_of_ωB97M-V's_barrier": 16, "by_ωB97M-V_it_runs": "from the separate reactants to saddle 1", "its_parts_by_ωB97M-V_kJ_per_mol": {"energy_in_a_vacuum": 134.2, "the_continuum": -24.6, "zero_point_energy": 1.2, "thermal_enthalpy": -5.7, "minus_T_times_entropy": 57.7}, "the_same_rise_by_the_structures'_B3LYP-D4_kJ_per_mol": 174.5}, "rates": [{"celsius": 25, "barrier_by_ωB97M-V_kJ_per_mol": 162.8, "log10_of_the_rate_per_second_in_pure_water": {"ωB97M-V": -15.7, "PBE0-D3(BJ)": -15.3, "r²SCAN-D4": -13.5, "LC-ωPBE-D3(BJ)": -15.9, "ωB97M-V in C-PCM": -18.0}}, {"celsius": 80, "barrier_by_ωB97M-V_kJ_per_mol": 173.8, "log10_of_the_rate_per_second_in_pure_water": {"ωB97M-V": -12.8, "PBE0-D3(BJ)": -12.5, "r²SCAN-D4": -10.9, "LC-ωPBE-D3(BJ)": -13.0, "ωB97M-V in C-PCM": -14.7}}, {"celsius": 160, "barrier_by_ωB97M-V_kJ_per_mol": 189.9, "log10_of_the_rate_per_second_in_pure_water": {"ωB97M-V": -9.9, "PBE0-D3(BJ)": -9.7, "r²SCAN-D4": -8.4, "LC-ωPBE-D3(BJ)": -10.1, "ωB97M-V in C-PCM": -11.5}}], "net_reaction": {"about": "That bond's reaction with the neutral reagent, between separate molecules in the continuum with no explicit water, each at 1 mol/L but for water, which is pure. Against eight measured equilibria, ωB97M-V's net reactions are 28 kJ/mol (109%) too favourable for the four in which HF replaces a borate's OH, and 6 (47%) off on average for the rest.", "smiles": "C[Si](C)(C)O[Si](C)(C)C + O >> C[Si](C)(C)O + C[Si](C)(C)O", "free_energy_at_25_C_kJ_per_mol": {"ωB97M-V": 5.7, "PBE0-D3(BJ)": 6.6, "r²SCAN-D4": 4.2, "LC-ωPBE-D3(BJ)": 9.1, "CCSD(T)": 7.3, "ωB97M-V in C-PCM": 4.8}, "energy_without_thermal_terms_by_ωB97M-V_kJ_per_mol": 26.1}, "other_saddles_or_held_points": {"about": "These are the structures' own B3LYP-D4 energies, with no thermal terms, above the reactants' complex. None is on the paths above.", "list": [{"between": ["the products' complex", "an adduct"], "is_a_saddle": true, "energy_kJ_per_mol": 160.9, "changing_bonds_ang": ["O–Si 2.18", "O–H 1.60"]}, {"between": ["the reactants' complex", "an adduct"], "is_a_saddle": true, "energy_kJ_per_mol": 161.9, "changing_bonds_ang": ["Si–O 2.04"]}, {"between": ["the products' complex", "an adduct"], "is_a_saddle": true, "energy_kJ_per_mol": 173.2, "changing_bonds_ang": ["O–H 1.30", "O–H 1.13"]}]}, "starts_in_the_search": 9203, "series": ["C[Si](C)(C)[O:2][Si:1](C)(C)C with each etchant"], "structures_ang": {"the separate cluster": ["C -1.591 -2.694 0.207", "Si -0.609 -1.324 -0.591", "C -1.700 -0.279 -1.690", "C 0.818 -2.022 -1.574", "O -0.004 -0.380 0.636", "Si 0.607 1.143 0.894", "C 1.768 1.582 -0.503", "C -0.810 2.358 0.962", "C 1.515 1.102 2.523", "H -2.014 -3.367 -0.558", "H -2.425 -2.289 0.803", "H -0.955 -3.299 0.875", "H -1.131 0.549 -2.145", "H -2.123 -0.887 -2.508", "H -2.538 0.156 -1.121", "H 1.410 -1.218 -2.039", "H 1.491 -2.613 -0.930", "H 0.450 -2.683 -2.377", "H 2.197 2.587 -0.353", "H 2.601 0.862 -0.567", "H 1.241 1.580 -1.472", "H -1.361 2.378 0.007", "H -1.522 2.091 1.761", "H -0.440 3.378 1.162", "H 1.937 2.094 2.757", "H 0.840 0.818 3.346", "H 2.346 0.377 2.496"], "the reactants' complex": ["C -0.778 -3.418 1.257", "Si -0.093 -1.690 1.424", "C -1.213 -0.632 2.480", "C 1.629 -1.738 2.136", "O 0.015 -1.004 -0.099", "Si -1.045 -0.380 -1.235", "C -2.642 -1.347 -1.198", "C -1.358 1.410 -0.813", "C -0.215 -0.549 -2.895", "O 2.067 2.459 -2.257", "O 1.611 2.326 1.620", "O 1.245 4.238 -0.330", "O 2.376 0.525 -0.354", "H -0.144 -4.029 0.593", "H -0.815 -3.913 2.242", "H -1.798 -3.408 0.842", "H -0.824 0.397 2.556", "H -1.284 -1.044 3.501", "H -2.231 -0.582 2.062", "H 1.615 -2.258 3.109", "H 2.322 -2.280 1.472", "H 2.028 -0.725 2.298", "H -3.342 -0.941 -1.947", "H -2.473 -2.411 -1.430", "H -3.129 -1.283 -0.211", "H -0.419 1.983 -0.805", "H -2.034 1.872 -1.553", "H -1.825 1.502 0.180", "H -0.029 -1.609 -3.135", "H 0.751 -0.020 -2.916", "H -0.853 -0.126 -3.689", "H 1.337 2.219 -2.847", "H 1.545 3.675 -1.088", "H 0.735 2.030 1.910", "H 1.435 3.070 0.992", "H 1.873 4.974 -0.294", "H 1.628 -0.109 -0.335", "H 2.162 1.686 -1.641", "H 2.173 1.128 0.400"], "saddle 1": ["C -1.894 -2.833 -0.475", "Si -0.115 -2.272 -0.267", "C 0.920 -3.058 -1.621", "C 0.507 -2.869 1.400", "O -0.083 -0.635 -0.394", "Si 0.988 0.828 0.205", "C 0.714 1.636 -1.497", "C 2.621 -0.112 0.332", "C -0.108 0.869 1.759", "O -0.334 4.001 0.710", "O -2.306 0.524 -0.880", "O -2.427 2.854 -0.158", "O 1.757 2.464 0.839", "H -2.544 -2.392 0.300", "H -2.295 -2.538 -1.459", "H -1.971 -3.931 -0.395", "H 0.847 -4.159 -1.582", "H 1.984 -2.788 -1.530", "H 0.573 -2.732 -2.617", "H -0.120 -2.485 2.221", "H 1.545 -2.554 1.588", "H 0.476 -3.972 1.440", "H -0.224 2.212 -1.527", "H 1.526 2.338 -1.745", "H 0.657 0.878 -2.294", "H 3.440 0.500 -0.079", "H 2.867 -0.310 1.390", "H 2.621 -1.075 -0.198", "H 0.225 1.591 2.518", "H -1.155 1.098 1.506", "H -0.113 -0.134 2.212", "H -2.704 3.374 -0.931", "H -0.506 4.328 1.606", "H -1.416 0.026 -0.682", "H -1.543 3.279 0.199", "H 2.410 2.816 0.217", "H -2.333 1.780 -0.474", "H -2.999 0.027 -0.418", "H 0.514 3.429 0.783"], "the products' complex": ["C -0.715 1.539 -1.617", "Si 1.014 0.839 -1.726", "C 1.009 -0.752 -2.702", "C 2.198 2.075 -2.464", "O 1.592 0.545 -0.176", "Si -0.788 -2.183 1.144", "C 0.655 -3.211 0.569", "C -2.106 -2.049 -0.173", "C -1.523 -2.860 2.721", "O 2.207 2.748 1.279", "O -0.150 -0.658 1.447", "O -1.866 1.365 1.903", "O -0.349 3.624 1.689", "H -1.405 0.821 -1.145", "H -1.102 1.769 -2.624", "H -0.729 2.468 -1.025", "H 0.326 -1.490 -2.253", "H 0.676 -0.569 -3.738", "H 2.017 -1.197 -2.741", "H 2.204 3.013 -1.886", "H 3.226 1.677 -2.483", "H 1.908 2.315 -3.500", "H 0.333 -4.244 0.357", "H 1.443 -3.252 1.339", "H 1.094 -2.796 -0.352", "H -2.562 -3.034 -0.367", "H -2.908 -1.361 0.142", "H -1.685 -1.674 -1.119", "H -0.762 -2.933 3.516", "H -2.337 -2.212 3.086", "H -1.940 -3.867 2.555", "H -2.500 1.372 1.170", "H 2.628 2.464 2.104", "H 0.976 0.052 0.432", "H 0.589 3.336 1.545", "H 2.045 1.914 0.767", "H -1.343 2.201 1.797", "H -0.578 4.129 0.894", "H -0.794 0.076 1.634"]}, "run_times": ["search by a learned potential (OrbMol-v2) plus a model of solvation (39 atoms): 1,540 s on 32 vCPUs (AMD EPYC).", "convergence of saddles, with the descents to their ends, by B3LYP-D4 in C-PCM water, in PySCF, 5 runs (39 atoms): 1,053 to 2,429 s each on 16 vCPUs (AMD EPYC, Intel Xeon).", "relaxation of the lowest candidates by B3LYP-D4 in C-PCM water, in PySCF, 2 runs (39 atoms): 757 to 814 s each on 16 vCPUs (AMD EPYC).", "vibrations by B3LYP-D4 in C-PCM water, in PySCF, 3 runs (39 atoms): 1,129 to 1,214 s each on 32 vCPUs (AMD EPYC).", "search by a learned potential (OrbMol-v2) plus a model of solvation, 3 runs (12 to 27 atoms): 20 to 287 s each on 16 vCPUs (AMD EPYC, Intel Xeon).", "relaxation of the lowest candidates by B3LYP-D4 in C-PCM water, in PySCF (27 atoms): 167 s on 8 vCPUs (AMD EPYC).", "vibrations by B3LYP-D4 in C-PCM water, in PySCF (27 atoms): 449 s on 16 vCPUs (AMD EPYC).", "relaxation of the lowest candidates by B3LYP-D4 in C-PCM water, in PySCF, 3 runs (3 to 15 atoms): 17 to 133 s each on 4 vCPUs (AMD EPYC).", "vibrations by B3LYP-D4 in C-PCM water, in PySCF, 3 runs (3 to 15 atoms): 7 to 264 s each on 4 vCPUs (AMD EPYC, Intel Xeon).", "search by a learned potential (OrbMol-v2) plus a model of solvation (3 atoms): 10 s on 4 vCPUs (AMD EPYC).", "def2-TZVPD single points in PySCF, in four functionals in SMD water, and in ωB97M-V also in C-PCM and a vacuum, 3 runs (39 atoms): 1,138 to 1,205 s each on 8 vCPUs (AMD EPYC).", "def2-TZVPD single points in PySCF, in four functionals in SMD water, and in ωB97M-V also in C-PCM and a vacuum, 4 runs (3 to 27 atoms): 18 to 690 s each on 4 vCPUs (AMD EPYC)."]}